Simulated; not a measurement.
{"formula": "MnV2Se4", "space_group": "C2/m", "property": "magnetic ground state among collinear orders", "method": {"name": "r²SCAN", "program": "dft", "known_error": "On insulators without a U in our tests, it told rightly whether a magnet has a net moment or is an antiferromagnet in 124 of 135, missed measured ordered moments by 0.4 μB on average, and gave an order to 9 of 22 that really have none. Its competing phases and elements may have used one too. Put on one zero, their energies agreed within 0.13 meV per atom in nine of ten, but about one magnetic run in fifty ended in another state."}, "notes": ["The moments are spins alone, and a site's is that within a sphere whose radius is about 0.4 of its atom's shortest bond.", "A label such as Se1 counts that element's sites, in the structure's order."], "caution": "Some of these results are doubtful; see the notes after them.", "structure": {"cell": {"a": 13.545, "b": 3.687, "c": 6.245, "beta": 115.35}, "sites": [["Mn", "2a", 0, 0, 0], ["V", "4i", 0.2548, 0, 0.2949], ["Se", "4i", 0.1199, 0, 0.4633], ["Se", "4i", 0.3588, 0, 0.0167]], "relaxed_in": "r²SCAN", "starting_structure": "a calculated one from the Open Quantum Materials Database"}, "values": {"magnetic_order": "antiferromagnetic", "kind_of_order_is_decided_in_this_method": true, "net_moment_μB_per_formula_unit": 0.0, "site_moments_μB": {"Mn": [4.28, -4.28], "V": [1.86, -1.86], "Se1": [0.1, -0.1], "Se2": [0.08, -0.08, 0.03, -0.03]}, "list_of_orders": [{"order": "the ground state's order (spins opposed in half of the Mn–V pairs at 3.18 Å, none of the V–V pairs at 3.20 Å, none at 4.09 Å and half of the Mn–V pairs at 4.87 Å)", "energy_meV_per_magnetic_atom": -5.0}, {"order": "spins opposed in all of the Mn–V pairs at 3.18 Å, none of the V–V pairs at 3.20 Å, all at 4.09 Å and all of the Mn–V pairs at 4.87 Å", "energy_meV_per_magnetic_atom": -1.4}, {"order": "parallel spins", "energy_meV_per_magnetic_atom": 0}, {"order": "Mn opposed to V (spins opposed in all of the Mn–V pairs at 3.18 Å, none of the V–V pairs at 3.20 Å, none at 4.09 Å and all of the Mn–V pairs at 4.87 Å)", "energy_meV_per_magnetic_atom": 3.4}]}, "ground_state": {"method": "r²SCAN", "program": "dft", "energy_above_hull_meV_per_atom": 1}, "notes_on_the_results": {"notes": ["By their coarse meshes of k-points, the list's energies can be several meV off.", "Spins are opposed in half of the Mn–V pairs at 3.14 Å and in none of the V–V pairs at 3.20 Å. The spins form (100) layers 3.1 Å apart, two up and two down.", "This is the lowest state found from 14 collinear starts. The list's distances and energies, per Mn or V atom, are from rougher runs with fewer k-points, on the structure relaxed from parallel spins. With the two compared states relaxed and with the full k-points, this state lies 8.9 meV per Mn or V atom below parallel spins. The list leaves out further states, from +15.3 up.", "In its magnetic order, a distortion shifts atoms by up to 0.02 Å, which is averaged out in the structure that is given. Before that averaging, half of V has 6 Se at 2.47 to 2.66 Å and half has 6 Se at 2.46 to 2.68 Å.", "Without a U, the gap in r²SCAN of a compound with moments on an open d shell can be several times too narrow."]}}